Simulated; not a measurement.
{"formula": "CaLaFeWO6", "space_group": "P1", "property": "band gap", "method": {"name": "HSE06, without phonons or spin–orbit coupling", "program": "dft", "known_error": "In our tests on 44 magnetic insulators of 3d metals, HSE06 missed the measured gap, mostly an edge of absorption, by 0.7 eV on average, and was usually too wide."}, "notes": ["Those differ slightly, which adds to the error of any difference between the runs, and can by itself fail a check.", "The least direct gap is taken within one spin.", "Spin–orbit coupling, which is left out, may change this gap.", "An atomic sphere holds only a third to three quarters of a 4d or 5d ion's spin.", "Coordinates of k are in the reciprocal axes of the conventional cell.", "The remaining notes are on the crystal's structure and ground state.", "The gap in r²SCAN+U may be too narrow, but a U on Mo or W can also open a gap in a crystal that is really a metal.", "The magnetic orders were compared without spin–orbit coupling, which is strong on W, and can change which is lowest.", "r²SCAN+U can choose the wrong magnetic order, or give one to a crystal that really has none."], "caution": "Some of these results are doubtful; see the notes after them.", "structure": {"cell": {"a": 5.549, "b": 5.737, "c": 7.852, "alpha": 90.44, "beta": 90.44, "gamma": 91.84}, "sites": [["Ca", "1a", 0, 0, 0], ["Ca", "1a", 0.49, 0.3884, 0.4944], ["La", "1a", 0.4642, 0.4913, 0], ["La", "1a", 0.9483, 0.8971, 0.5006], ["Fe", "1a", 0.4726, 0.9445, 0.2471], ["Fe", "1a", 0.9724, 0.4453, 0.7486], ["W", "1a", 0.4714, 0.9479, 0.7497], ["W", "1a", 0.9774, 0.4418, 0.2506], ["O", "1a", 0.075, 0.4695, 0.4825], ["O", "1a", 0.1733, 0.7361, 0.1956], ["O", "1a", 0.1773, 0.746, 0.7977], ["O", "1a", 0.2634, 0.2462, 0.2027], ["O", "1a", 0.2739, 0.2251, 0.8046], ["O", "1a", 0.3798, 0.976, 0.5147], ["O", "1a", 0.5777, 0.9226, 0.9803], ["O", "1a", 0.6605, 0.6621, 0.6915], ["O", "1a", 0.6871, 0.6338, 0.2955], ["O", "1a", 0.7604, 0.1574, 0.6978], ["O", "1a", 0.7728, 0.1528, 0.2983], ["O", "1a", 0.8877, 0.4112, 0.0148]], "relaxed_in": "r²SCAN+U (U = 2.5 eV on Fe and 3 eV on W)", "starting_structure": "a calculated one from the Materials Project"}, "values": {"band_gap_eV": 1.4, "gap_type": "between opposite spins", "valence_top_at": "zone-boundary point k = (−0.5, 0.5, 0.5)", "conduction_bottom_at": "zone-boundary point k = (0.5, −0.5, 0)", "least_direct_gap_eV": 1.43, "least_direct_gap_at": "zone-boundary point k = (0.5, −0.5, 0)", "band_gap_with_spin_orbit_eV": null, "sizes_of_the_largest_moments_within_atomic_spheres_μB": {"Fe": 3.42, "W": 0.39}}, "ground_state": {"method": "r²SCAN+U", "program": "dft", "energy_above_hull_meV_per_atom": 51, "band_gap_eV": 1.42, "band_gap_with_spin_orbit_eV": 1.38, "magnetic_order": "ferrimagnetic"}, "notes_on_the_results": {"notes": ["The valence top is in the spin of the positive moments, and the conduction bottom in the other.", "HSE06 can hold up moments and open a false gap in a compound of a 4d or 5d metal that is really a metal, as many ruthenates and molybdates are.", "HSE06 with spin–orbit coupling isn't set up here for magnets. The change that the coupling makes in r²SCAN+U would leave a gap of 1.35 eV, but what it does to this partly filled shell there needn't hold in HSE06.", "The remaining notes are on the crystal's structure and ground state.", "The lowest calculated mixture of competing phases rests on the fitted energy of Fe, with which that metal's compounds are usually off by 0.1 eV for each of its atoms, and seldom by over 0.3. Alloys and other metal-rich compounds of Fe are left out in r²SCAN+U, and one of them might lower the mixture.", "Its opposed Fe and W moments are equal, as in an antiferromagnet, and it counts as ferrimagnetic only because no symmetry relates their sites."]}, "run_times": {"this_property": ["HSE06 single point with band energies (20 atoms, 36 k-points, bands at 9 k-points, spin-polarised): 5.7 min on 16 vCPUs (AMD EPYC).", "PBEsol+U single point, 2 runs (20 atoms, 12 k-points, spin-polarised): 13 to 18 s each on 4 vCPUs.", "PBEsol+U search for the lowest filling of the orbitals (20 atoms, 12 k-points, spin-polarised, light settings): 73 s on 4 vCPUs (AMD EPYC 9R45).", "HSE06 single point with band energies (20 atoms, 36 k-points, bands at 9 k-points, spin-polarised): 10 min on 16 vCPUs (AMD EPYC).", "Together these used 4.3 vCPU-hours."]}}